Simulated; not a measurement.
{"formula": "RuS2", "space_group": "Pa-3", "property": "dielectric response", "method": {"name": "r²SCAN perturbation theory, at 0 K", "program": "our DFT code"}, "notes": ["In our tests on crystals that have gaps under 1.5 eV and no Pb or Bi, the electronic permittivity was up to 40% off.", "The indices and the reflectance, at normal incidence, hold well below the gap and above the vibrations, and the polarisability is by Clausius and Mossotti's relation.", "Tensors have x along a and y in the plane of a and b, and a Born tensor is that of the atom at its site's listed position, with a row for each direction of the field.", "The listed frequencies are harmonic, at Γ and transverse, with each degenerate set given once. Stability away from Γ wasn't calculated."], "caution": "Some of these results are doubtful; see the notes after them.", "values": {"static_permittivity": 17.5, "electronic_permittivity": 14.4, "ionic_permittivity": 3.06, "refractive_index": 3.8, "principal_refractive_indices": [3.799, 3.799, 3.799], "birefringence": 0.0, "reflectance_below_the_gap": 0.34, "electronic_polarisability_Å3_per_formula_unit": 8.72, "static_permittivity_tensor": [[17.5, 0, 0], [0, 17.5, 0], [0, 0, 17.5]], "electronic_permittivity_tensor": [[14.4, 0, 0], [0, 14.4, 0], [0, 0, 14.4]], "born_charges_e": [{"site": "Ru", "mean": -3.74, "tensor": [[-3.74, -0.42, -0.18], [-0.18, -3.74, -0.42], [-0.42, -0.18, -3.74]]}, {"site": "S", "mean": 1.87, "tensor": [[1.87, 0.26, 0.14], [0.14, 1.87, 0.26], [0.26, 0.14, 1.87]]}], "infrared_active_frequencies_cm-1": [182, 231, 330, 360, 372], "permittivity_that_each_adds": [0.04, 0.09, 0.32, 0.15, 2.46], "other_optical_frequencies_cm-1": [176, 199, 322, 354, 363, 364, 369, 396, 430], "highest_polar_longitudinal_frequency_cm-1": 405}, "structure": {"cell": {"a": 5.632}, "sites": [["Ru", "4a", 0, 0, 0], ["S", "8c", 0.3879, 0.3879, 0.3879]], "relaxed_in": "r²SCAN", "starting_structure": "a measured one from the Crystallography Open Database"}, "ground_state": {"method": "r²SCAN", "program": "our DFT code", "energy_above_hull_meV_per_atom": 0, "magnetic_order": "none"}, "notes_on_the_results": {"notes": ["The k-mesh may be coarse for the vibrations. It wasn't refined further, since a small error in their forces would change the static permittivity by under 4%.", "The least direct gap is only 1.15 eV in r²SCAN, whose gaps are usually too narrow, so the electronic permittivity and the figures that follow from it may be too large. In our tests r²SCAN's ε∞ was 7% above measurement in GaAs, but 29% in Cu₂O, whose band edge has d states.", "Of the 3.06 that the ions add to the mean permittivity, 2.46 comes from the vibration at 372 cm⁻¹ (kinetic energy 61% S and 39% Ru) and 0.32 from that at 330 cm⁻¹ (79% S and 21% Ru). The polar vibrations' mean frequency, weighted by what each adds and taken over inverse squares, is 358 cm⁻¹.", "The lowest optical vibration's kinetic energy is 87% Ru and 13% S, and the highest one's 100% S.", "The structure's symmetry forbids piezoelectricity.", "The remaining notes are on the crystal's structure and ground state.", "An estimate puts this formula's other structure higher. It rests on a stored DFT result in ABINIT's r²SCAN, shifted by a fit to the scale of our DFT code's r²SCAN. Only the shift depends on a structure that a learned potential relaxed.", "At its size, the gap in r²SCAN is typically 20 to 40% too narrow, by our tests, and can be under half the real one."], "on_the_method": {"known_error": "In our tests against measurements, in r²SCAN, electronic permittivities over 5, in transition metals' compounds, were typically 16% too high (12 crystals), and static ones under 20 in those compounds were 13% off (10, mostly measured at room temperature)."}}, "run_times": {"this_property": ["Our DFT code, r²SCAN DFPT Γ-point phonons, permittivity and Born charges with their ground state (12 atoms, 128 k-points, 128-point k-mesh for the density and further k-points of its own for the field's response): 30 s on 16 vCPUs (AMD EPYC)."]}}